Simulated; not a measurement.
{"formula": "TmH3", "space_group": "P-3c1", "property": "Seebeck coefficient against doping and temperature", "of": {"carriers": "holes"}, "method": {"name": "Boltzmann equation at a constant relaxation time, on HSE06's bands without spin–orbit coupling, as our own script fitted them to its levels and r²SCAN's", "program": "Our DFT code and BoltzTraP2 26.3.1", "known_error": "In our tests on five undoped semimetals at 300 K, it had the wrong sign in two, and missed the measured coefficients by 8 to 79 μV/K, while it gave another, Fe₂VAl, a false gap of about 1 eV. In later tests with our DFT code on ScAs and WSi₂, whose bands overlap by over 1 eV, it had the right signs, and missed their small coefficients by up to 7 μV/K. In our tests on 16 doped crystals with gaps under 1 eV in r²SCAN, it missed 66 measured coefficients by 20 μV/K in the median, and nine in ten by under 70. Those tests were with spin–orbit coupling."}, "notes": ["BoltzTraP2 interpolated the bands from 76 k-points that symmetry leaves distinct, and misses further points near the edges by about 1 meV.", "The undoped values hang on the gap, and the coefficient above all on the assumption that electrons and holes have the same relaxation time.", "Each mass is that of one parabolic band with as many holes and the same conductivity or Seebeck coefficient. Those are of the holes alone, and count the undoped crystal's own among them.", "The values without an axis are for grains of all orientations side by side.", "While one sign of carrier conducts, the coefficient depends on how the relaxation time changes with energy, and not on its length. The second set of values has scattering in proportion to the density of states, which in doped crystals missed measurements by more, nearly always falling short, and sometimes had the wrong sign.", "The highest power factor is sought among the dopings of 10¹⁷ to 10²¹ per cm³ that give the coefficient the carriers' own sign, and leave the Fermi level within 0.5 eV of the gap.", "Doping only moves the Fermi level in the static crystal's bands, which is crude at 10²¹ per cm³. Phonon drag and polarons are left out, and whether the crystal can be so doped or so heated isn't calculated.", "The remaining notes are on the crystal's structure and ground state.", "Tm is calculated as trivalent, with its 4f electrons held in the core, so their moment and levels are left out. Its PAW file is pslibrary's, regenerated with an added f projector that was set by agreement with VASP.", "Tm's empty 4f level may really lie below the conduction band, and narrow the gap."], "caution": "Some of these results are doubtful; see the notes after them.", "values": {"net_doping_per_cm3": [1e+18, 1e+19, 1e+20, 1e+21], "seebeck_coefficient_microvolt_per_K": {"300 K": [213, 165, 47, null], "600 K": [44, 166, 89, null], "900 K": [26, 93, 122, null]}, "seebeck_coefficient_with_scattering_by_density_of_states_microvolt_per_K": {"300 K": [202, 129, 29, null], "600 K": [69, 142, 58, null], "900 K": [50, 92, 83, null]}, "seebeck_coefficient_by_axis_microvolt_per_K": {"a": {"300 K": [205, 165, 47, null], "600 K": [33, 162, 90, null], "900 K": [16, 86, 123, null]}, "c": {"300 K": [228, 166, 46, null], "600 K": [66, 174, 87, null], "900 K": [45, 108, 119, null]}}, "conductivity_over_relaxation_time_1e18_per_ohm_m_s": {"300 K": [0.12, 0.85, 8.2, null], "600 K": [0.72, 1.1, 8.1, null], "900 K": [1.8, 2.0, 8.1, null]}, "conductivity_over_relaxation_time_by_axis_1e18_per_ohm_m_s": {"a": {"300 K": [0.12, 0.82, 7.9, null], "600 K": [0.71, 1.1, 7.9, null], "900 K": [1.8, 2.0, 7.9, null]}, "c": {"300 K": [0.13, 0.91, 8.7, null], "600 K": [0.73, 1.1, 8.6, null], "900 K": [1.8, 2.0, 8.5, null]}}, "undoped_seebeck_coefficient_microvolt_per_K": {"300 K": 26, "600 K": 20, "900 K": 17}, "undoped_seebeck_coefficient_with_scattering_by_density_of_states_microvolt_per_K": {"300 K": 66, "600 K": 51, "900 K": 44}, "undoped_seebeck_coefficient_by_axis_microvolt_per_K": {"a": {"300 K": 11, "600 K": 8, "900 K": 8}, "c": {"300 K": 55, "600 K": 43, "900 K": 37}}, "undoped_conductivity_over_relaxation_time_1e18_per_ohm_m_s": {"300 K": 0.089, "600 K": 0.71, "900 K": 1.8}, "undoped_conductivity_over_relaxation_time_by_axis_1e18_per_ohm_m_s": {"a": {"300 K": 0.088, "600 K": 0.71, "900 K": 1.8}, "c": {"300 K": 0.089, "600 K": 0.71, "900 K": 1.8}}, "undoped_carriers_of_each_sign_per_cm3": {"300 K": 5.6e+17, "600 K": 4.6e+18, "900 K": 1.2e+19}, "fermi_level_below_the_valence_band_top_eV": {"300 K": [-0.03, 0.04, 0.23, null], "600 K": [-0.05, 0.0, 0.22, null], "900 K": [-0.04, -0.01, 0.2, null]}, "conductivity_mass_in_electron_masses": {"300 K": [0.33, 0.33, 0.34, null], "600 K": [0.34, 0.34, 0.35, null], "900 K": [0.34, 0.34, 0.35, null]}, "seebeck_mass_in_electron_masses": {"300 K": [0.34, 0.33, 0.34, null], "600 K": [0.33, 0.33, 0.34, null], "900 K": [0.34, 0.34, 0.34, null]}, "highest_power_factor_over_relaxation_time_1e10_W_per_m_K2_s": {"300 K": 2.4, "600 K": 6.7, "900 K": 12}, "doping_at_that_power_factor_per_cm3": {"300 K": 2e+19, "600 K": 6e+19, "900 K": 1e+20}, "seebeck_coefficient_at_that_power_factor_microvolt_per_K": {"300 K": 134, "600 K": 118, "900 K": 110}, "gap_of_these_bands_eV": 0.12}, "structure": {"cell": {"a": 6.173, "c": 6.453}, "sites": [["Tm", "6f", 0.3376, 0, 0.25], ["H", "2a", 0, 0, 0.25], ["H", "4d", "1/3", "2/3", 0.1878], ["H", "12g", 0.0326, 0.3532, 0.9097]], "relaxed_in": "r²SCAN", "starting_structure": "a calculated one from the Materials Project"}, "ground_state": {"method": "r²SCAN", "program": "our DFT code", "energy_above_hull_meV_per_atom": 0, "magnetic_order_without_4f_moments": "none"}, "notes_on_the_results": {"notes": ["The bands are r²SCAN's, corrected by a fit to HSE06's own levels at 60 k-points. Near the edges the fit misses a point that is left out of it by about 4 meV, on average.", "The bands have a gap of 0.12 eV, against next to no gap or overlap in r²SCAN. A narrow gap or an overlap can change much with the method, and these results with it. The 4f electrons of Tm are held in the core. That leaves out their moments, which would scatter the carriers, and their levels, which may lie in the gap and trap them.", "Within 0.3 eV of their top, the valence bands have maxima at Γ (one valley).", "These bands leave out spin–orbit coupling, which our DFT code can't give with the PAW files that we made to hold 4f in the core. It would change the coefficient wherever it splits or moves a band's edge. In VASP's r²SCAN, the bands have next to no gap or overlap with it, and a gap or overlap of under 0.05 eV without.", "If the real crystal has a gap, even HSE06 may leave it too narrow or closed, since the structure was relaxed without one, which can move the bonds that set it.", "The undoped crystal's own electrons and holes change the coefficient by 10 μV/K or more up to 10¹⁸ per cm³ at 300 K, up to 10¹⁹ at 600 K and up to 10¹⁹ at 900 K, and the second set's often at heavier doping and lower temperature too. Those values hang on the gap, and on giving electrons and holes the same relaxation time.", "A null Seebeck coefficient at one doping is where the Fermi level would lie over 0.5 eV beyond the gap, which wasn't calculated.", "The remaining notes are on the crystal's structure and ground state.", "The ground state's bands, in r²SCAN, touch or overlap only slightly, and that functional can close a real gap."]}, "run_times": {"this_property": ["Our DFT code, r²SCAN single point with band energies, 4 runs (24 atoms, 5×5×5 k-mesh): from 4 s (bands at 45 k-points) to 14 s (bands at 55 k-points) on 16 vCPUs, summing to 31 s.", "Our DFT code, r²SCAN single point with band energies (24 atoms, 5×5×5 k-mesh, bands at 12 k-points): 17 s on 4 vCPUs (Intel Xeon).", "Gaussian-process model of a hybrid's correction to the bands, 3 runs: 1 s each on 4 vCPUs (AMD EPYC), summing to 3 s.", "Our DFT code, HSE06 single point with band energies, 2 runs (24 atoms, 48 k-points, light settings): 6.2 min (bands at 20 k-points) and 14 min (bands at 28 k-points) on 16 vCPUs (Intel Xeon).", "BoltzTraP2, band interpolation and Boltzmann transport (24 atoms, 3 bands, 76 irreducible k-points): 4 s on 4 vCPUs (AMD EPYC).", "BoltzTraP2, band interpolation and search for valleys (24 atoms, 3 bands, 76 irreducible k-points): 3 s on 4 vCPUs (AMD EPYC).", "Together these used 5.6 vCPU-hours."]}}